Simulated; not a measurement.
{"formula": "Sc3Rh4Si4", "space_group": "Immm", "property": "orbital make-up of the electronic states", "method": {"name": "r²SCAN, with Löwdin's projections of the states", "program": "our DFT code", "known_error": "In our tests on 61 crystals, our DFT code and VASP agreed within 0.05 eV on a centre and 1 point on a share nine times in ten, but another choice of orbitals often changes a share by 10 to 60% of itself, and typically moves a centre by 0.1 eV, or by 0.3 for an early metal's d and 0.7 for a metal's p."}, "notes": ["Our DFT code projects the states on free atoms' orbitals, made orthogonal by Löwdin's method, and our own script averages over energy, so counts and shares are approximate.", "A shell's centre is the mean energy of the middle 80% of its filled states, over all its element's atoms, and its marks are the means around their 10% and 90% points. Its count includes its share of the bonds, so a formally empty shell has one too.", "Energies are from the Fermi level, and states are counted down to −12 eV, or −17 for Sc 3d and Si 3p. A shell may have gaps between its marks, so its centre is a mean and needn't be a level. Weight in a distant band can pull a mark far out, and the centre too.", "Densities of states are of both spins, and are converged to about 5%, except beside narrow peaks and in dips. Those at the Fermi level are averaged over about 0.1 eV, so beside a steep edge they take in its tail.", "The rest of the states lies in shells that aren't named, such as most elements' outer s, or in no orbital, as between the atoms. Most metals' empty p shells aren't projected on, so their neighbours' counts and shares take in part of that weight.", "The d shell of Sc is wide enough to take in part of the neighbours' states, so its weight in the filled states and at the Fermi level can be too high."], "structure": {"cell": {"a": 3.835, "b": 6.88, "c": 12.95}, "sites": [["Sc", "2a", 0, 0, 0], ["Sc", "4j", 0.5, 0, 0.3752], ["Rh", "8l", 0, 0.3006, 0.3287], ["Si", "4h", 0, 0.1803, 0.5], ["Si", "4i", 0, 0, 0.2202]], "relaxed_in": "r²SCAN", "starting_structure": "a calculated one from the Open Quantum Materials Database"}, "values": {"filled_shells": {"Sc 3d": {"electrons_per_atom": 1.9, "centre_eV": -2.27, "lower_mark_eV": -6.5, "upper_mark_eV": -0.4}, "Rh 4d": {"electrons_per_atom": 8.4, "centre_eV": -3.06, "lower_mark_eV": -5.2, "upper_mark_eV": -1.1}, "Si 3p": {"electrons_per_atom": 2.9, "centre_eV": -3.59, "lower_mark_eV": -5.8, "upper_mark_eV": -0.8}}, "states_at_the_fermi_level_per_eV_per_atom": 0.44, "mean_states_per_eV_per_atom_in_ranges_from_the_fermi_level": {"−1.5 to 0 eV": 0.62, "−0.3 to 0 eV": 0.36, "0 to 0.3 eV": 0.54, "0 to 1.5 eV": 0.45}, "shares_at_the_fermi_level_percent": {"Rh 4d": 37, "Sc 3d": 29, "Si 3p": 25, "the rest": 9}, "states_at_the_fermi_level_per_eV_per_atom_of_its_element": {"Sc 3d": 0.46, "Rh 4d": 0.44, "Si 3p": 0.3}}, "ground_state": {"method": "r²SCAN", "program": "our DFT code", "energy_above_hull_meV_per_atom": 49, "magnetic_order": "none"}, "notes_on_the_results": {"notes": ["Within 1.5 eV of the Fermi level the density of states, per eV and atom and averaged over about 0.1 eV, is highest (0.90) at −0.95 eV. Within 1.5 eV of the Fermi level it is lowest (0.29) at +1.45 eV."]}, "run_times": {"this_property": ["Our DFT code, r²SCAN single point with density of states (11 atoms, 10×10×10 k-mesh, 18×18×18 k-mesh for the density of states): 67 s on 16 vCPUs (AMD EPYC)."]}}